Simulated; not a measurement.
{"formula": "Sr4Rh", "space_group": "Cmce", "property": "orbital make-up of the electronic states", "method": {"name": "r²SCAN+rVV10, with Löwdin's projections of the states", "program": "our DFT code", "known_error": "In our tests on 61 crystals, our DFT code and VASP agreed within 0.05 eV on a centre and 1 point on a share nine times in ten, but another choice of orbitals often changes a share by 10 to 60% of itself, and typically moves a centre by 0.1 eV, or by 0.3 for an early metal's d and 0.7 for a metal's p."}, "notes": ["Our DFT code projects the states on free atoms' orbitals, made orthogonal by Löwdin's method, and our own script averages over energy, so counts and shares are approximate.", "A shell's centre is the mean energy of the middle 80% of its filled states, over all its element's atoms, and its marks are the means around their 10% and 90% points. Its count includes its share of the bonds, so a formally empty shell has one too.", "Energies are from the Fermi level, and states are counted down to −12 eV. A shell may have gaps between its marks, so its centre is a mean and needn't be a level. Weight in a distant band can pull a mark far out, and the centre too.", "Densities of states are of both spins, and are converged to about 5%, except beside narrow peaks and in dips. Those at the Fermi level are averaged over about 0.1 eV, so beside a steep edge they take in its tail.", "The rest of the states lies in shells that aren't named, such as most elements' outer s, or in no orbital, as between the atoms. Most metals' empty p shells aren't projected on, so their neighbours' counts and shares take in part of that weight.", "The empty d shell of Sr is projected on for the shares, and not for the counts.", "The d shell of Sr is wide enough to take in part of the neighbours' states, so its weight at the Fermi level can be too high."], "structure": {"cell": {"a": 8.451, "b": 14.767, "c": 7.029}, "sites": [["Sr", "8e", 0.25, 0.0773, 0.25], ["Sr", "8f", 0, 0.163, 0.7761], ["Rh", "4a", 0, 0, 0]], "relaxed_in": "r²SCAN+rVV10", "starting_structure": "a calculated one from the Open Quantum Materials Database"}, "values": {"filled_shells": {"Rh 4d": {"electrons_per_atom": 9.2, "centre_eV": -1.67, "lower_mark_eV": -1.9, "upper_mark_eV": -1.3}}, "states_at_the_fermi_level_per_eV_per_atom": 0.69, "mean_states_per_eV_per_atom_in_ranges_from_the_fermi_level": {"−1.5 to 0 eV": 0.8, "−0.3 to 0 eV": 0.84, "0 to 0.3 eV": 0.54, "0 to 1.5 eV": 0.98}, "shares_at_the_fermi_level_percent": {"Sr 4d": 72, "Rh 4d": 4, "the rest": 24}, "states_at_the_fermi_level_per_eV_per_atom_of_its_element": {"Sr 4d": 0.63, "Rh 4d": 0.13}}, "ground_state": {"method": "r²SCAN+rVV10", "program": "our DFT code", "energy_above_hull_meV_per_atom": 6, "magnetic_order": "none"}, "notes_on_the_results": {"notes": ["Within 1.5 eV of the Fermi level the density of states, per eV and atom and averaged over about 0.1 eV, is highest (2.13) at the lower end of that range. Within 1.5 eV of the Fermi level it is lowest (0.48) at +0.20 eV."]}, "run_times": {"this_property": ["Our DFT code, r²SCAN+rVV10 single point with density of states, 2 runs (10 atoms, 5×5×5 k-mesh, 810-point k-mesh for the density of states): 43 s each on 16 vCPUs (AMD EPYC).", "Of these, the runs added for the analysis of the shells (methods run: r²SCAN+rVV10) used 11 vCPU-minutes.", "Of these, the runs added for the analysis of the Fermi level (methods run: r²SCAN+rVV10) used 11 vCPU-minutes.", "A calculation may also rest on runs that weren't added for it."]}}